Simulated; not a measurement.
{"material": "Bi(0001) on Ti-ended Ti₂SnC(0001) (211 MAX structure)", "family": "metal films on conducting carbides and nitrides", "design": {"metal": "Bi(0001)", "substrate": "Ti2SnC(0001):Ti"}, "interface": "Bi(0001) on Ti-ended Ti₂SnC(0001) (211 MAX structure)", "metal_structure": "α-arsenic", "model": "A clean film on a clean face, at 0 K. It is strained to a common cell with at least six of its atoms to a layer, and never to a smaller one or a multiple of that, even where the two lattices match, so it usually meets the face at many different sites. The work of adhesion is the work to part them, or twice the metal's surface energy if that is less. The contact angle follows from it by the Young–Dupré equation.", "method": "r²SCAN+rVV10 with PAW at 450 eV, in the DFT code. The learned potential PET-MAD searched for the face's reconstruction and the film's placing, and DFT relaxed the lowest that it found, with the ceramic's lower half held and the film's outer layers rigid. There is no dipole correction. Each material's crystal and surface energy, and an insulator's band edges, were calculated once beforehand, and aren't among this design's timed runs.", "check_against_measurements": {"summary": "The work of adhesion was compared with published wetting, mostly read at second hand (Samsonov 1980, Xiao 1996, Nicholas 1998, Frage 2002, and others). Nearly all is of liquid drops, whose works were divided by 0.78, the median ratio of the liquids' measured tensions to the calculated surface energies. Only six pairs on these crystals were scored, too few for a verdict. Changes between Ag, Cu, Co and Ni on TiN were 0.89 J/m² off, against 1.68 for predicting none. The one change of substrate was 2.7 J/m² off, against a single doubtful angle for Co on ZrN, so the least change is supported only for a change of metal. On TiN and TiC, Ag, Cu, Co and Sn came out 0.5 to 1.2 J/m² too high. Pairs that reacted in the laboratory or were disputed were left out, though some are allowed here, such as Co on TiC. The angle was not scored, and the height is unchecked. Those six are all on the rock salt structure. Two that were found later, Cu on Mo₂C and Ag on Ti₂SnC, were missed by 0.1 and 0.2 J/m². The second was calculated to wet fully, so its value is just twice silver's surface energy. The other structures are unchecked, as are films of Sb, Bi and compounds.", "properties": {"work of adhesion": {"bar": "missed, with an error in a change of 1.30 J/m² where at most 0.45 was allowed, on 4 independent changes where 8 were needed", "least_change_taken_as_resolved": "1.5 J/m²"}}}, "warnings": ["This face's ending names its highest atoms, or an ionic crystal's highest cation, which needn't make up its whole outer plane.", "There is no spin–orbit coupling, which weakens the bonds of metallic bismuth, and lowers the conduction edge of a compound of lead or bismuth."], "caution": "Some of these results are doubtful; see the notes after them.", "work_of_adhesion_J_per_m2": 0.62, "work_to_part_J_per_m2": 1.83, "work_to_part_before_sides_relax_J_per_m2": 1.98, "work_to_part_by_PET_MAD_J_per_m2": 1.61, "given_back_as_sides_relax_J_per_m2": {"film": 0.12, "ceramic": 0.02}, "contact_angle_degrees": 0, "metal_surface_energy_J_per_m2": 0.31, "ceramic_surface_energy_mean_of_both_faces_J_per_m2": 2.21, "first_layer_above_highest_ceramic_atom_angstrom": 2.43, "first_layer_to_nearest_ceramic_atom": {"Bi–Ti": {"least_angstrom": 2.74, "mean_angstrom": 2.83, "film_atoms": 7, "film_atoms_near_the_least": 7, "near_means_within_angstrom": 0.35}, "Bi–C": {"least_angstrom": 3.49, "mean_angstrom": 3.73, "film_atoms": 7, "film_atoms_near_the_least": 6, "near_means_within_angstrom": 0.35}, "Bi–Sn": {"least_angstrom": 7.11, "mean_angstrom": 7.13, "film_atoms": 7, "film_atoms_near_the_least": 7, "near_means_within_angstrom": 0.35}}, "in_the_top_angstrom_of_a_cell_of_the_bare_face": "1 Ti", "area_angstrom2": 112.1, "film_principal_strains": [-0.0486, -0.0486], "angle_as_laid_between_film_shortest_in_plane_bond_and_face_shortest_repeat_degrees": 5.2, "k_mesh": [3, 3, 1], "crystals": ["Ti₂SnC is indexed in P63/mmc, with a = 3.156 Å, c = 13.692 Å, as DFT relaxed it. It started from the Materials Project's entry mp-3871, which PET-MAD relaxed first.", "Bi is indexed in R-3m, with a = 4.521 Å, c = 12.034 Å, as DFT relaxed it. It started from the Crystallography Open Database's entry 9009658, which PET-MAD relaxed first."], "structure_relaxed_by_PET_MAD": {"cell_angstrom": [[-3.156, 10.933, 0.0], [-7.89, -8.2, 0.0], [0.0, 0.0, 35.133]], "elements": ["Ti", "Ti", "Ti", "Ti", "Ti", "Ti", "Ti", "Ti", "Ti", "Ti", "Ti", "Ti", "Ti", "C", "C", "C", "C", "C", "C", "C", "C", "C", "C", "C", "C", "C", "Ti", "Ti", "Ti", "Ti", "Ti", "Ti", "Ti", "Ti", "Ti", "Ti", "Ti", "Ti", "Ti", "Sn", "Sn", "Sn", "Sn", "Sn", "Sn", "Sn", "Sn", "Sn", "Sn", "Sn", "Sn", "Sn", "Ti", "Ti", "Ti", "Ti", "Ti", "Ti", "Ti", "Ti", "Ti", "Ti", "Ti", "Ti", "Ti", "C", "C", "C", "C", "C", "C", "C", "C", "C", "C", "C", "C", "C", "Ti", "Ti", "Ti", "Ti", "Ti", "Ti", "Ti", "Ti", "Ti", "Ti", "Ti", "Ti", "Ti", "Sn", "Sn", "Sn", "Sn", "Sn", "Sn", "Sn", "Sn", "Sn", "Sn", "Sn", "Sn", "Sn", "Bi", "Bi", "Bi", "Bi", "Bi", "Bi", "Bi", "Bi", "Bi", "Bi", "Bi", "Bi", "Bi", "Bi", "Bi", "Bi", "Bi", "Bi", "Bi", "Bi", "Bi", "Bi", "Bi", "Bi", "Bi", "Bi", "Bi", "Bi", "Bi", "Bi", "Bi", "Bi", "Bi", "Bi", "Bi", "Bi", "Bi", "Bi", "Bi", "Bi", "Bi", "Bi"], "positions_angstrom": [[-9.453, -1.835, 17.066], [-7.866, 0.909, 17.107], [-6.322, 3.656, 17.157], [-4.738, 6.362, 17.122], [-7.894, -4.556, 17.008], [-6.31, -1.808, 17.005], [-4.74, 0.898, 17.128], [-3.138, 3.663, 17.122], [-9.453, 3.671, 17.09], [-4.726, -4.558, 17.025], [-3.175, -1.825, 17.094], [-1.584, 0.933, 17.12], [-3.149, 9.113, 17.146], [-9.463, 0.01, 16.053], [-7.882, 2.733, 16.026], [-6.301, 5.458, 16.004], [-4.727, 8.2, 16.069], [-7.884, -2.729, 15.957], [-6.3, 0.015, 15.985], [-4.73, 2.739, 16.039], [-3.158, 5.475, 16.013], [-6.309, -5.466, 15.969], [-4.726, -2.734, 15.973], [-3.148, 0.006, 16.035], [-1.589, 2.735, 15.998], [-11.044, 2.735, 16.07], [-7.898, -0.884, 14.876], [-6.303, 1.841, 14.914], [-4.73, 4.553, 14.915], [-3.16, 7.307, 14.917], [-6.303, -3.644, 14.841], [-4.712, -0.892, 14.882], [-3.162, 1.822, 14.914], [-1.596, 4.558, 14.874], [-7.874, 4.541, 14.888], [-6.281, 7.294, 14.891], [-1.564, -0.91, 14.927], [-7.898, -6.399, 14.887], [-9.473, 1.823, 14.921], [-9.471, -1.819, 12.55], [-7.89, 0.918, 12.554], [-6.305, 3.64, 12.552], [-4.722, 6.373, 12.555], [-7.894, -4.566, 12.543], [-6.307, -1.818, 12.542], [-4.731, 0.911, 12.551], [-3.158, 3.636, 12.55], [-9.468, 3.634, 12.554], [-4.72, -4.564, 12.545], [-3.143, -1.826, 12.554], [-1.581, 0.899, 12.556], [-3.153, 9.11, 12.561], [-7.89, -0.911, 10.214], [-6.312, 1.822, 10.214], [-4.734, 4.556, 10.214], [-3.156, 7.289, 10.214], [-6.312, -3.644, 10.214], [-4.734, -0.911, 10.214], [-3.156, 1.822, 10.214], [-1.578, 4.556, 10.214], [-7.89, 4.556, 10.214], [-6.312, 7.289, 10.214], [-1.578, -0.911, 10.214], [-7.89, -6.378, 10.214], [-9.468, 1.822, 10.214], [-9.469, -0.0, 9.098], [-7.891, 2.733, 9.098], [-6.312, 5.467, 9.098], [-4.734, 8.2, 9.098], [-7.891, -2.733, 9.098], [-6.312, -0.0, 9.098], [-4.734, 2.733, 9.098], [-3.156, 5.467, 9.098], [-6.312, -5.467, 9.098], [-4.734, -2.733, 9.098], [-3.156, -0.0, 9.098], [-1.578, 2.733, 9.098], [-0.0, 0.0, 9.098], [-9.468, -1.822, 7.999], [-7.89, 0.911, 7.999], [-6.312, 3.644, 7.999], [-4.734, 6.378, 7.999], [-7.89, -4.556, 7.999], [-6.312, -1.822, 7.999], [-4.734, 0.911, 7.999], [-3.156, 3.644, 7.999], [-9.468, 3.644, 7.999], [-4.734, -4.556, 7.999], [-3.156, -1.822, 7.999], [-1.578, 0.911, 7.999], [-3.156, 9.111, 7.999], [-7.885, -0.914, 5.5], [-6.307, 1.819, 5.5], [-4.729, 4.552, 5.5], [-3.151, 7.286, 5.5], [-6.307, -3.648, 5.5], [-4.729, -0.914, 5.5], [-3.151, 1.819, 5.5], [-1.573, 4.552, 5.5], [-7.885, 4.552, 5.5], [-6.307, 7.286, 5.5], [-1.573, -0.914, 5.5], [-7.885, -6.381, 5.5], [-9.463, 1.819, 5.5], [-11.307, 5.821, 19.709], [-5.23, 10.152, 19.605], [-9.521, 9.778, 19.691], [-5.985, 17.519, 19.613], [-7.695, 13.624, 19.563], [-11.97, 13.254, 19.596], [-6.98, 6.233, 19.658], [-9.26, 7.276, 21.56], [-11.083, 3.338, 21.452], [-7.51, 11.212, 21.476], [-11.815, 10.804, 21.43], [-5.708, 15.028, 21.47], [-9.903, 14.683, 21.426], [-4.986, 7.668, 21.476], [-9.063, 4.798, 24.009], [-2.976, 9.093, 24.009], [-7.26, 8.702, 24.009], [-11.543, 8.312, 24.009], [-5.456, 12.607, 24.009], [-9.74, 12.216, 24.009], [-7.936, 16.121, 24.009], [-11.318, 5.839, 25.622], [-5.231, 10.134, 25.622], [-9.514, 9.744, 25.622], [-5.907, 17.553, 25.622], [-7.711, 13.648, 25.622], [-11.994, 13.258, 25.622], [-7.034, 6.229, 25.622], [-9.289, 7.271, 28.02], [-11.092, 3.366, 28.02], [-7.485, 11.175, 28.02], [-11.769, 10.785, 28.02], [-5.682, 15.08, 28.02], [-9.965, 14.69, 28.02], [-5.006, 7.661, 28.02], [-9.063, 4.798, 29.633], [-2.976, 9.093, 29.633], [-7.26, 8.702, 29.633], [-11.543, 8.312, 29.633], [-5.456, 12.607, 29.633], [-9.74, 12.216, 29.633], [-7.936, 16.121, 29.633]]}, "structure_relaxed_by_DFT": {"cell_angstrom": [[-3.156, 10.933, 0.0], [-7.89, -8.2, 0.0], [0.0, 0.0, 35.133]], "elements": ["Ti", "Ti", "Ti", "Ti", "Ti", "Ti", "Ti", "Ti", "Ti", "Ti", "Ti", "Ti", "Ti", "C", "C", "C", "C", "C", "C", "C", "C", "C", "C", "C", "C", "C", "Ti", "Ti", "Ti", "Ti", "Ti", "Ti", "Ti", "Ti", "Ti", "Ti", "Ti", "Ti", "Ti", "Sn", "Sn", "Sn", "Sn", "Sn", "Sn", "Sn", "Sn", "Sn", "Sn", "Sn", "Sn", "Sn", "Ti", "Ti", "Ti", "Ti", "Ti", "Ti", "Ti", "Ti", "Ti", "Ti", "Ti", "Ti", "Ti", "C", "C", "C", "C", "C", "C", "C", "C", "C", "C", "C", "C", "C", "Ti", "Ti", "Ti", "Ti", "Ti", "Ti", "Ti", "Ti", "Ti", "Ti", "Ti", "Ti", "Ti", "Sn", "Sn", "Sn", "Sn", "Sn", "Sn", "Sn", "Sn", "Sn", "Sn", "Sn", "Sn", "Sn", "Bi", "Bi", "Bi", "Bi", "Bi", "Bi", "Bi", "Bi", "Bi", "Bi", "Bi", "Bi", "Bi", "Bi", "Bi", "Bi", "Bi", "Bi", "Bi", "Bi", "Bi", "Bi", "Bi", "Bi", "Bi", "Bi", "Bi", "Bi", "Bi", "Bi", "Bi", "Bi", "Bi", "Bi", "Bi", "Bi", "Bi", "Bi", "Bi", "Bi", "Bi", "Bi"], "positions_angstrom": [[-9.438, -1.84, 17.009], [-7.863, 0.903, 17.074], [-6.309, 3.647, 17.119], [-4.74, 6.354, 17.091], [-7.894, -4.552, 16.936], [-6.311, -1.825, 16.937], [-4.75, 0.903, 17.091], [-3.144, 3.646, 17.077], [-9.469, 3.679, 17.041], [-4.738, -4.562, 16.96], [-3.187, -1.847, 17.044], [-1.586, 0.933, 17.075], [-3.148, 9.108, 17.105], [-9.461, 0.006, 16.014], [-7.885, 2.732, 16.004], [-6.299, 5.45, 15.97], [-4.73, 8.19, 16.034], [-7.886, -2.732, 15.902], [-6.305, 0.013, 15.949], [-4.736, 2.732, 15.996], [-3.161, 5.466, 15.989], [-6.316, -5.469, 15.919], [-4.731, -2.742, 15.922], [-3.158, -0.0, 16.009], [-1.595, 2.728, 15.952], [-11.051, 2.732, 16.029], [-7.901, -0.884, 14.824], [-6.311, 1.834, 14.872], [-4.731, 4.548, 14.873], [-3.163, 7.301, 14.88], [-6.306, -3.651, 14.78], [-4.712, -0.896, 14.835], [-3.166, 1.813, 14.87], [-1.604, 4.557, 14.823], [-7.877, 4.531, 14.845], [-6.28, 7.284, 14.845], [-1.569, -0.919, 14.891], [-7.904, -6.409, 14.834], [-9.476, 1.818, 14.884], [-9.474, -1.813, 12.523], [-7.895, 0.926, 12.528], [-6.307, 3.644, 12.527], [-4.722, 6.376, 12.53], [-7.9, -4.562, 12.513], [-6.31, -1.812, 12.513], [-4.737, 0.916, 12.526], [-3.163, 3.638, 12.525], [-9.471, 3.638, 12.527], [-4.721, -4.562, 12.516], [-3.146, -1.824, 12.528], [-1.588, 0.9, 12.53], [-3.157, 9.114, 12.538], [-7.89, -0.911, 10.214], [-6.312, 1.822, 10.214], [-4.734, 4.556, 10.214], [-3.156, 7.289, 10.214], [-6.312, -3.644, 10.214], [-4.734, -0.911, 10.214], [-3.156, 1.822, 10.214], [-1.578, 4.556, 10.214], [-7.89, 4.556, 10.214], [-6.312, 7.289, 10.214], [-1.578, -0.911, 10.214], [-7.89, -6.378, 10.214], [-9.468, 1.822, 10.214], [-9.469, 0.0, 9.098], [-7.891, 2.733, 9.098], [-6.312, 5.467, 9.098], [-4.734, 8.2, 9.098], [-7.891, -2.733, 9.098], [-6.312, 0.0, 9.098], [-4.734, 2.733, 9.098], [-3.156, 5.467, 9.098], [-6.312, -5.467, 9.098], [-4.734, -2.733, 9.098], [-3.156, 0.0, 9.098], [-1.578, 2.733, 9.098], [-0.0, 0.0, 9.098], [-9.468, -1.822, 7.999], [-7.89, 0.911, 7.999], [-6.312, 3.644, 7.999], [-4.734, 6.378, 7.999], [-7.89, -4.556, 7.999], [-6.312, -1.822, 7.999], [-4.734, 0.911, 7.999], [-3.156, 3.644, 7.999], [-9.468, 3.644, 7.999], [-4.734, -4.556, 7.999], [-3.156, -1.822, 7.999], [-1.578, 0.911, 7.999], [-3.156, 9.111, 7.999], [-7.885, -0.914, 5.5], [-6.307, 1.819, 5.5], [-4.729, 4.552, 5.5], [-3.151, 7.286, 5.5], [-6.307, -3.648, 5.5], [-4.729, -0.914, 5.5], [-3.151, 1.819, 5.5], [-1.573, 4.552, 5.5], [-7.885, 4.552, 5.5], [-6.307, 7.286, 5.5], [-1.573, -0.914, 5.5], [-7.885, -6.381, 5.5], [-9.463, 1.819, 5.5], [-11.348, 5.846, 19.609], [-5.23, 10.112, 19.511], [-9.5, 9.772, 19.596], [-5.912, 17.554, 19.541], [-7.723, 13.652, 19.48], [-11.977, 13.287, 19.526], [-7.011, 6.206, 19.567], [-9.286, 7.269, 21.507], [-11.138, 3.38, 21.353], [-7.519, 11.226, 21.405], [-11.729, 10.855, 21.389], [-5.731, 15.047, 21.436], [-9.904, 14.702, 21.44], [-4.988, 7.598, 21.359], [-9.062, 4.796, 23.956], [-2.975, 9.091, 23.956], [-7.258, 8.7, 23.956], [-11.542, 8.31, 23.956], [-5.455, 12.605, 23.956], [-9.738, 12.215, 23.956], [-7.935, 16.119, 23.956], [-11.316, 5.837, 25.568], [-5.23, 10.132, 25.568], [-9.513, 9.742, 25.568], [-5.906, 17.551, 25.568], [-7.709, 13.646, 25.568], [-11.993, 13.256, 25.568], [-7.033, 6.228, 25.568], [-9.288, 7.269, 27.967], [-11.091, 3.364, 27.967], [-7.484, 11.174, 27.967], [-11.767, 10.783, 27.967], [-5.68, 15.078, 27.967], [-9.964, 14.688, 27.967], [-5.004, 7.659, 27.967], [-9.062, 4.796, 29.58], [-2.975, 9.091, 29.58], [-7.258, 8.7, 29.58], [-11.542, 8.31, 29.58], [-5.455, 12.605, 29.58], [-9.738, 12.215, 29.58], [-7.935, 16.119, 29.58]]}, "work_of_adhesion_is_capped": "The calculated work to part is larger than the metal's own work of cohesion, so the work of adhesion is the latter. The work to part is the interface's, and a margin of under about 0.1 J/m² doesn't settle which would break first.", "notes_on_the_results": {"known_limit": "The work to part is the strained film's, while the metal's surface energy is the unstrained one. The contact angle, the cap on the work of adhesion and any interface energy therefore mix the two, and may be biased where the strain changes the film's area by over 5%, as it does in this cell. The size of that bias wasn't calculated. "}, "run_times": ["search of a film's placings with PET-MAD (146 atoms): 71 s on 16 vCPUs (AMD EPYC).", "r²SCAN+rVV10 relaxation of a slab, 5 runs (42 to 146 atoms): 42 to 545 s each on 16 vCPUs (AMD EPYC, Intel Xeon)."]}